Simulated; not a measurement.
{"material": "amorphous Ge₂₀Sb₂₀Si₁₄Te₄₆", "family": "selector and phase-change alloys", "design": {"base": "Te", "second": "Sb", "second_percent": 20, "third": "Si", "third_percent": 14, "fourth": "Ge", "fourth_percent": 20}, "nominal_atomic_percent": {"Ge": 20.0, "Sb": 20.0, "Si": 14.0, "Te": 46.0}, "method": "One cell of this glass, which learned potentials quenched from the melt and DFT then relaxed. One cell's values scatter about the glass's. The melts were cooled under a load, which was chosen to bring six trial glasses near their measured densities. So fast a quench leaves more disorder than a real glass has, and the composition may really crystallise or unmix. The cells were relaxed in r²SCAN+rVV10 at one k-point, without spin, first by VASP and then more tightly by our DFT code, which moved this cell's atoms by up to 0.71 Å. The density, the neighbours, the spectrum and HSE06's levels are our DFT code's, of the cells as it left them. The moduli, the formation energy and any dielectric constant are VASP's, of the cells as VASP had left them. A cell counts as relaxed if no force is over 0.15 eV/Å. A learned potential proposes how the ions follow a strain or a field, and directions in which it slides are pinned. That can leave one cell's modulus a fifth too high. The moduli are Voigt's averages, an upper bound. Neighbours are counted within 0.4 Å of the sum of their covalent radii but not across four-membered rings, and their means are over the atoms. The mean bond length averages each kind of bond's median. The formation energy is from the elements' crystals and molecules, whose runs had their own cutoff and k-meshes, with no correction. The electrons' responses are plain r²SCAN's. The spectrum is our DFT code's, of independent electrons on a 2×2×2 mesh, with the empty bands raised by HSE06's shift. Tauc's line is fitted where α is 100,000 to 400,000 per cm. The index is at 1550 nm, from that spectrum alone. The index leaves out the defects' absorption, below the Tauc gap or under 0.25 eV in r²SCAN. From that cut up to the foot of the range of Tauc's fit, or to 0.2 eV above the cut if that is higher, ε₂ is capped by a curve of Tauc's form, (1 − cut/E)², which is scaled to meet the spectrum there, so that ε₂ falls to zero with no step. That shape is a choice. The cut, and the share of ε₂ that the cap keeps, are the whole glass's. A nearly gapless cell's index can be a fifth from the others'. In plain r²SCAN this cell's gap is 0.28 eV at Γ, but 0.15 eV on the spectrum's mesh, so a gap at Γ overstates its band gap.", "check_against_measurements": {"summary": "Against measurements on chalcogenide films and glasses, this method's mean error, and its root-mean-square error in a change, were: density 3% low and 4% (32 cases, and 1 with no value); Young's modulus 14% low and 20% (32 cases); index 7% high and 11% (18 cases); dielectric constant κ 4% high and 24% (8 cases, and 2 with no value); Tauc gap 22% low and 29% (27 cases). Over amorphous materials of all sorts, they were 1% high and 2% for 50 bond lengths, and 1% high and 13% for 53 coordination numbers. Between like materials the Tauc gap did no better than predicting no change. There were too few cases to judge dielectric constant κ. No formation energy or thermal conductivity was compared. The check didn't have the cap on the spectrum, or our DFT code's relaxation, spectra and levels, so the errors with those are untested.", "properties": {"density": {"bar": "met", "least_change_taken_as_resolved": "10%"}, "Young's modulus": {"bar": "missed, with an error in a change of 20%, against a bar of 13% and 44% for predicting no change", "least_change_taken_as_resolved": "22%"}, "refractive index": {"bar": "missed, with an error in a change of 11%, against a bar of 3.5% and 22% for predicting no change", "least_change_taken_as_resolved": "13%"}, "mean bond length": {"bar": "missed, with an error in a change of 2.7% among films, against a bar of 2% and 22% for predicting no change", "least_change_taken_as_resolved": "4%"}, "mean coordination number": {"bar": "missed, with an error in a change of 13% (15% among films), against a bar of 10% and 69% for predicting no change", "least_change_taken_as_resolved": "17%"}}, "failed": {"Tauc gap, between like materials": "an error in a change of 29%, against a bar of 9% and 24% for predicting no change"}}, "atoms_in_the_cell": {"Ge": 20, "Sb": 20, "Si": 14, "Te": 46}, "density_g_per_cm3": 5.347, "youngs_modulus_gpa": null, "mean_coordination": 2.96, "mean_bond_length_angstrom": 2.678, "formation_energy_ev_per_atom": 0.063, "refractive_index": 4.52, "tauc_gap_ev": 0.643, "bulk_modulus_gpa": null, "shear_modulus_gpa": null, "hse06_gap_between_levels_at_gamma_ev": 0.461, "failures": ["It gave no response to a field. As VASP had left it, its gap in r²SCAN is under 0.25 eV, which is too narrow for a finite field."], "structure_from_the_learned_potential": {"cubic_cell_side_angstrom": 14.578, "positions_angstrom": {"Ge": [[6.326, 12.999, 10.084], [7.024, 2.939, 1.728], [10.778, 5.371, 11.114], [12.428, 8.295, 9.186], [0.818, 3.142, 9.941], [6.514, 8.358, 9.021], [4.212, 1.777, 10.855], [12.96, 6.111, 10.312], [8.732, 12.465, 9.48], [2.735, 12.945, 11.49], [10.766, 11.623, 12.444], [9.204, 6.985, 5.913], [6.658, 14.248, 12.345], [4.341, 4.423, 1.574], [4.128, 11.804, 9.786], [12.758, 7.508, 6.871], [7.693, 14.091, 0.119], [13.649, 4.37, 8.537], [12.699, 14.529, 10.714], [12.788, 1.778, 12.544]], "Sb": [[11.23, 5.328, 6.487], [3.439, 5.712, 12.123], [6.83, 3.992, 13.342], [3.69, 9.51, 11.227], [10.709, 1.13, 4.991], [4.344, 9.76, 6.049], [9.774, 9.314, 4.786], [13.799, 11.038, 1.456], [5.896, 13.822, 2.171], [1.522, 9.63, 0.476], [1.35, 10.891, 12.42], [13.25, 8.398, 2.67], [9.826, 11.023, 7.186], [6.879, 14.009, 5.957], [5.39, 11.025, 14.044], [7.556, 10.205, 1.358], [12.605, 0.361, 0.282], [14.368, 6.513, 12.592], [12.594, 9.592, 5.198], [14.4, 10.147, 9.639]], "Si": [[12.787, 1.447, 6.65], [13.85, 13.926, 6.861], [10.119, 9.089, 8.972], [11.323, 7.48, 14.162], [0.073, 4.91, 4.991], [0.037, 2.578, 5.579], [7.619, 5.51, 4.851], [13.88, 13.637, 4.512], [1.729, 5.822, 3.593], [2.854, 12.455, 7.758], [14.527, 1.215, 3.652], [5.565, 6.593, 5.069], [8.644, 7.409, 8.224], [1.392, 14.321, 7.837]], "Te": [[1.544, 8.3, 3.699], [1.137, 0.378, 10.306], [0.395, 3.326, 12.563], [6.258, 1.615, 4.029], [3.533, 11.273, 1.542], [4.766, 6.969, 7.429], [4.006, 6.954, 0.504], [9.157, 1.532, 0.764], [0.621, 6.471, 6.958], [0.802, 11.838, 3.655], [6.97, 2.098, 11.207], [7.85, 12.506, 3.693], [6.77, 10.578, 7.409], [12.728, 2.332, 2.322], [9.097, 5.038, 9.11], [4.074, 3.29, 13.531], [11.866, 2.206, 8.863], [6.112, 5.942, 11.27], [2.093, 1.075, 2.365], [5.219, 0.334, 8.634], [8.726, 10.088, 10.889], [12.704, 5.499, 0.144], [2.262, 1.81, 6.634], [9.903, 14.0, 11.413], [0.794, 14.292, 0.227], [12.444, 12.414, 8.327], [9.494, 12.138, 0.307], [1.657, 7.869, 10.074], [11.482, 13.186, 3.936], [3.854, 12.637, 5.437], [10.554, 3.135, 12.417], [12.907, 9.054, 12.964], [10.387, 8.568, 1.631], [9.367, 6.882, 12.705], [6.434, 8.311, 14.044], [8.271, 5.192, 2.422], [3.848, 4.762, 4.544], [4.159, 14.21, 13.305], [7.485, 3.501, 6.248], [12.447, 5.415, 3.899], [9.197, 0.304, 7.298], [1.259, 10.515, 7.191], [3.245, 4.115, 9.604], [13.423, 12.706, 12.728], [5.423, 8.666, 3.66], [1.691, 5.002, 1.207]]}}, "structure_relaxed_by_dft": {"cubic_cell_side_angstrom": 14.662, "positions_angstrom": {"Ge": [[6.388, 13.077, 10.193], [6.8, 2.857, 1.987], [10.724, 5.47, 11.172], [12.418, 8.448, 9.115], [0.948, 2.907, 9.737], [6.476, 8.543, 9.127], [4.262, 1.7, 10.922], [12.868, 6.378, 10.43], [8.714, 12.436, 9.465], [2.965, 12.908, 11.653], [10.854, 11.598, 12.55], [9.064, 7.05, 5.959], [6.701, 14.441, 12.38], [4.16, 4.378, 1.549], [4.255, 11.748, 9.885], [12.56, 7.5, 6.827], [7.927, 14.455, 14.624], [14.02, 4.674, 9.019], [12.646, 14.479, 10.76], [12.884, 1.82, 12.496]], "Sb": [[11.03, 5.336, 6.466], [3.378, 5.567, 12.223], [6.86, 4.104, 13.314], [3.712, 9.334, 11.2], [11.043, 1.144, 4.986], [4.327, 9.793, 6.148], [9.652, 9.331, 4.732], [13.964, 11.098, 1.48], [6.219, 13.782, 1.939], [1.513, 9.596, 0.379], [1.546, 10.829, 12.422], [13.237, 8.488, 2.6], [9.821, 10.993, 7.112], [7.139, 14.176, 5.995], [5.561, 10.48, 13.867], [7.301, 11.117, 1.432], [12.756, 0.317, 0.185], [14.382, 6.575, 12.64], [12.487, 9.562, 5.135], [14.354, 10.287, 9.776]], "Si": [[13.147, 1.518, 6.602], [14.184, 14.088, 6.985], [10.088, 9.118, 8.951], [11.305, 7.52, 14.261], [14.579, 4.794, 4.9], [0.279, 2.526, 5.486], [7.433, 5.603, 4.931], [14.288, 13.683, 4.625], [1.562, 5.844, 3.577], [2.936, 12.492, 7.894], [0.196, 1.12, 3.604], [5.351, 6.592, 5.188], [8.526, 7.496, 8.262], [1.598, 14.417, 8.051]], "Te": [[1.398, 8.285, 4.006], [1.337, 0.081, 10.572], [0.336, 3.353, 12.407], [6.15, 1.95, 4.617], [3.711, 11.124, 1.28], [4.706, 7.017, 7.568], [4.009, 6.89, 0.571], [9.089, 1.975, 0.729], [0.265, 6.261, 6.99], [0.991, 11.815, 3.625], [7.013, 2.19, 11.181], [8.474, 13.426, 3.624], [6.834, 10.701, 7.452], [13.024, 2.239, 2.256], [8.939, 5.164, 9.259], [4.133, 3.191, 13.63], [12.218, 2.696, 8.633], [6.03, 6.137, 11.478], [2.256, 0.974, 2.176], [5.301, 0.287, 8.688], [8.708, 10.111, 10.891], [12.651, 5.478, 0.071], [2.415, 1.85, 6.78], [10.028, 13.947, 11.408], [0.822, 14.274, 0.157], [12.523, 12.841, 8.448], [9.647, 12.432, 0.317], [1.444, 7.911, 10.071], [11.862, 13.226, 4.118], [3.906, 12.645, 5.555], [10.602, 3.037, 12.118], [12.926, 9.081, 13.077], [10.409, 8.781, 1.552], [9.303, 6.881, 12.837], [6.584, 8.057, 0.262], [8.083, 5.16, 2.548], [3.658, 4.756, 4.569], [4.342, 14.171, 13.516], [7.603, 3.533, 6.371], [12.304, 5.279, 3.919], [9.454, 0.353, 7.31], [1.121, 10.73, 7.317], [3.4, 4.029, 9.712], [13.435, 12.693, 12.604], [5.42, 8.698, 3.801], [1.504, 4.989, 1.204]]}}, "structure_as_vasp_had_left_it": {"cubic_cell_side_angstrom": 14.629, "positions_angstrom": {"Ge": [[6.329, 12.976, 10.135], [6.86, 2.753, 1.986], [10.771, 5.419, 11.196], [12.37, 8.414, 9.137], [1.031, 3.059, 9.94], [6.44, 8.437, 9.123], [4.328, 1.731, 10.92], [12.896, 6.361, 10.452], [8.731, 12.507, 9.469], [2.826, 12.925, 11.55], [10.794, 11.636, 12.469], [9.072, 6.962, 5.961], [6.687, 14.305, 12.382], [4.403, 4.515, 1.54], [4.154, 11.73, 9.829], [12.542, 7.466, 6.84], [7.782, 14.241, 0.087], [14.021, 4.663, 8.99], [12.757, 14.594, 10.698], [12.944, 1.841, 12.521]], "Sb": [[11.051, 5.251, 6.47], [3.532, 5.648, 12.217], [7.075, 3.984, 13.253], [3.577, 9.351, 11.174], [10.921, 1.17, 4.966], [4.295, 9.777, 6.002], [9.643, 9.276, 4.754], [13.866, 11.051, 1.418], [6.072, 13.811, 2.159], [1.431, 9.547, 0.333], [1.383, 10.863, 12.362], [13.131, 8.438, 2.638], [9.772, 11.014, 7.14], [7.115, 14.024, 6.099], [5.323, 10.885, 13.641], [6.926, 10.941, 1.413], [12.657, 0.4, 0.228], [14.47, 6.702, 12.608], [12.468, 9.571, 5.187], [14.305, 10.289, 9.601]], "Si": [[13.04, 1.471, 6.579], [14.023, 13.963, 6.899], [10.038, 9.112, 8.966], [11.342, 7.543, 14.264], [14.57, 4.765, 4.865], [0.214, 2.486, 5.474], [7.438, 5.511, 4.926], [14.153, 13.633, 4.54], [1.648, 5.78, 3.577], [2.911, 12.49, 7.805], [0.158, 1.106, 3.582], [5.381, 6.545, 5.158], [8.53, 7.438, 8.26], [1.471, 14.357, 7.953]], "Te": [[1.435, 8.225, 3.979], [1.253, 0.248, 10.456], [0.47, 3.445, 12.568], [6.197, 1.729, 4.499], [3.552, 11.192, 1.223], [4.618, 7.052, 7.498], [4.067, 7.03, 0.514], [9.123, 1.699, 0.852], [0.315, 6.246, 6.952], [0.908, 11.751, 3.583], [7.097, 2.084, 11.13], [8.295, 13.038, 3.718], [6.739, 10.579, 7.417], [12.995, 2.335, 2.273], [9.092, 5.091, 9.192], [4.287, 3.254, 13.626], [12.29, 2.6, 8.724], [6.221, 6.033, 11.424], [2.219, 0.986, 2.175], [5.209, 0.268, 8.682], [8.656, 10.128, 10.874], [12.793, 5.619, 0.24], [2.338, 1.837, 6.77], [9.985, 14.0, 11.4], [0.75, 14.221, 0.158], [12.451, 12.512, 8.303], [9.397, 12.121, 0.303], [1.396, 7.838, 10.02], [11.72, 13.242, 3.977], [3.939, 12.705, 5.485], [10.728, 3.317, 12.717], [12.886, 9.157, 13.042], [10.345, 8.706, 1.63], [9.379, 6.954, 12.775], [6.532, 8.375, 14.395], [8.082, 5.118, 2.52], [3.726, 4.661, 4.56], [4.221, 14.202, 13.408], [7.511, 3.449, 6.358], [12.324, 5.374, 3.881], [9.462, 0.347, 7.352], [1.249, 10.585, 7.198], [3.501, 4.075, 9.7], [13.376, 12.735, 12.636], [5.542, 8.61, 3.727], [1.709, 5.023, 1.17]]}}, "notes_on_the_results": {"why_null": "Values of youngs_modulus_gpa, bulk_modulus_gpa and shear_modulus_gpa that aren't known to be sound are left out."}, "run_times": ["melt and quench on a learned NEP in LAMMPS, and an anneal on PET-MAD-S 1.6, 6 runs (100 atoms): 639 to 701 s each on 4 vCPUs (Intel Xeon).", "r²SCAN+rVV10 relaxation in our DFT code, 6 runs (100 atoms): 71 to 265 s each on 8 vCPUs (AMD EPYC, Intel Xeon).", "r²SCAN optical spectrum and HSE06 levels in our DFT code, 6 runs (100 atoms): 108 to 202 s each on 16 vCPUs (AMD EPYC, Intel Xeon)."]}